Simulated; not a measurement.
{"formula": "Mn3B4", "space_group": "Immm", "property": "dilute substitutional solute", "of": {"solute": "Ir"}, "method": {"name": "r²SCAN supercell, relaxed in a fixed cell and corrected for its strain", "program": "dft", "known_error": "In pure non-magnetic metals, plain r²SCAN missed 22 measured heats of solution by 0.13 eV on average and up to 0.5, 32 changes of volume by 0.6 Å³ and up to 3.8, with transition metals' the worst, and 18 bindings with a vacancy by 0.07 eV and up to 0.2, and all three heats at saturation were 0.3 to 0.7 eV too high; no compound was checked; no magnet was checked in this functional."}, "notes": ["One atom of Ir took the place of one of Mn or B in a ferromagnetic supercell of 91 atoms that repeats every 9.9 Å, and the atoms were relaxed in the fixed cell. Each of four unlike sites was calculated.", "An element's sites are numbered in the order in which the structure lists them.", "The remaining notes are on the crystal's structure and ground state.", "r²SCAN can give a metal moments that are too large, or that the real one lacks, and can choose the wrong order."], "structure": {"cell": {"a": 2.943, "b": 3.004, "c": 12.876}, "sites": [["Mn", "2a", 0, 0, 0], ["Mn", "4j", 0.5, 0, 0.1874], ["B", "4i", 0, 0, 0.4334], ["B", "4j", 0.5, 0, 0.3585]], "relaxed_in": "r²SCAN", "starting_structure": "a calculated one from the Materials Project"}, "values": {"replaces": "Mn", "site": ["Mn", "4j", 0.5, 0, 0.1874], "heat_of_solution_from_its_element_eV": 0.02, "chemical_potential_of_the_replaced_atom_for_that_heat_from_its_element_eV": -0.86, "heat_of_solution_at_saturation_eV": 0.46, "change_of_volume_Å3_per_solute_atom": 5.1, "solute_moment_μB": 0.3}, "ground_state": {"method": "r²SCAN", "program": "dft", "energy_above_hull_meV_per_atom": 20, "magnetic_order": "ferromagnetic"}, "notes_on_the_results": {"notes": ["Its heat of solution on Mn2 is 0.02 eV, counted from fcc Ir (space group Fm-3m). That is for the growth of the host that favours the solute most, with a chemical potential, counted from the element at 0 K, of −0.86 eV for Mn, in equilibrium with solid MnB₄ from the Materials Project and solid MnB from the Materials Project. The heat would be 1.32 eV on Mn1, 4.57 eV on B1 and 4.77 eV on B2, in the growth that favours each. At saturation the heat on Mn2 is 0.46 eV, with chemical potentials, counted from the elements at 0 K, of −0.44 eV for Ir and −0.86 eV for Mn, in equilibrium with solid MnB from the Materials Project and solid IrB (structure by analogy). That heat depends on how stable solid IrB really is, for which only a predicted structure was used. The higher the heat at saturation, the less dissolves.", "With the Ir on Mn2, relaxing moves the nearest atoms: 7 B by 0.05 Å outwards on average. The Ir stays on the site, and as nearest neighbours has 7 B at 2.21 to 2.24 Å. By the cell's stress and the host's bulk modulus, each atom of Ir would swell the crystal by 5.1 Å³, or 63% of a mean atom's volume. For the fixed cell's strain, 0.02 eV has been taken off its energy there. For a large misfit, larger cells changed the heats by up to 0.2 eV in our three tests, and may change them by more. The Ir has a moment of 0.35 μB, along the host's. It changes the crystal's net moment by −1.20 μB.", "On Mn1 the Ir would change the volume by +4.2 Å³, has a moment of 0.23 μB along the host's, and has 12 B at 2.31 to 2.41 Å. On B1 it would change the volume by +17.4 Å³, has next to no moment, and has 3 B at 1.95 to 1.99 Å. On B2 it would change the volume by +16.3 Å³, has next to no moment, and has 2 B at 1.96 Å and 1 Mn at 2.35 Å.", "No site between the atoms was calculated. Each cell was relaxed again after the Ir had been pushed 0.3 Å off its place, so that no symmetry could hold it. That gained no more than 0.02 eV. A lower form may still have been missed. Zero-point motion and the entropy of vibrations are left out."]}, "run_times": {"this_property": ["Choice of a supercell: 2 s on 16 vCPUs (AMD EPYC).", "r²SCAN single point (7 atoms, 2,496 k-points, spin-polarised): 42 s on 16 vCPUs (AMD EPYC).", "r²SCAN single point, 14 runs (spin-polarised): from 35 s (7 atoms, 2,496 k-points) to 7.8 min (91 atoms, 192 k-points) on 16 vCPUs (AMD EPYC), summing to 35 min.", "r²SCAN relaxation in a fixed cell, 12 runs (91 atoms, 3×3×3 k-mesh, spin-polarised): from 45 s (4 steps) to 3.5 min (5 steps) on 16 vCPUs (AMD EPYC), summing to 27 min.", "Together these used 17 vCPU-hours.", "Its runs, timed or not, include those on the perfect crystal, but not any shared ones behind its elements' energies and its competing phases."]}}